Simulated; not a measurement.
{"formula": "Mn2Pd3Au4", "space_group": "C2/m", "property": "magnetic ground state among collinear orders", "method": {"name": "r²SCAN", "program": "our DFT code", "known_error": "On metals of V to Ni other than oxides and halides in our tests, it told rightly whether a magnet has a net moment or is an antiferromagnet in 82 of 96, made strong magnets' net moments 14% too large on average, and gave moments to 13 of 22 that have no magnetic order. Its competing phases and elements may have used any of our builds. Put on one zero, their energies agreed within 0.13 meV per atom in nine of ten, but about one magnetic run in fifty ended in another state."}, "notes": ["The moments are spins alone, and a site's is that within a sphere whose radius is about 0.4 of its atom's shortest bond.", "A label such as Pd1 counts that element's sites, in the structure's order.", "The values with spin–orbit coupling rest on a further run, with no atom moved and the spins started along c. All the others leave it out.", "Plain r²SCAN's moments in the antiferromagnetic metals that we tested were about right where the measured ones are large, but 1 to 2 μB too high where those are about 2 μB or less. Plain r²SCAN also gives moments, small or large, to many metals that have no magnetic order."], "caution": "Some of these results are doubtful; see the notes after them.", "values": {"magnetic_order": "antiferromagnetic", "kind_of_order_is_decided_in_this_method": true, "net_moment_μB_per_formula_unit": 0.0, "site_moments_μB": {"Mn": [4.26, -4.26], "Pd1": [0.07, -0.07], "Au1": [0.05, -0.05], "Au2": [0.06, -0.06]}, "with_spin_orbit": {"sizes_of_spin_moments_μB": {"Mn": 4.25}}, "without_it_on_the_same_k_points": {"sizes_of_spin_moments_μB": {"Mn": 4.26}}, "list_of_orders": [{"order": "the ground state's order (spins opposed in none of the Mn–Mn pairs at 4.02 Å, none at 4.10 Å, all at 4.77 Å and none at 4.93 Å)", "energy_meV_per_magnetic_atom": -34}, {"order": "spins opposed in none of the Mn–Mn pairs at 4.02 Å, none at 4.10 Å, none at 4.77 Å and all at 4.93 Å", "energy_meV_per_magnetic_atom": -17.3}, {"order": "spins opposed in none of the Mn–Mn pairs at 4.02 Å, none at 4.10 Å, all at 4.77 Å and all at 4.93 Å", "energy_meV_per_magnetic_atom": -16.5}, {"order": "parallel spins", "energy_meV_per_magnetic_atom": 0}, {"order": "spins opposed in all of the Mn–Mn pairs at 4.02 Å, none at 4.10 Å, half at 4.77 Å and half at 4.93 Å", "energy_meV_per_magnetic_atom": 21}]}, "structure": {"cell": {"a": 8.999, "b": 4.005, "c": 8.471, "beta": 108.89}, "sites": [["Mn", "4i", 0.3301, 0, 0.7707], ["Pd", "2a", 0, 0, 0], ["Pd", "4i", 0.3315, 0, 0.4434], ["Au", "4i", 0.0027, 0, 0.333], ["Au", "4i", 0.334, 0, 0.1093]], "relaxed_in": "r²SCAN", "starting_structure": "a calculated one from the Alexandria database"}, "ground_state": {"method": "r²SCAN", "program": "our DFT code", "energy_above_hull_meV_per_atom": 29}, "repeats": [{"of": "relaxation and ground state", "report": ["VASP relaxed Mn₂Pd₃Au₄ again in r²SCAN, from our DFT code's structure but with its own starting spins, with VASP's own PAW files and energies of the elements. Our DFT code's values are in brackets.", "It has space group C2/m, with a = 9.003 Å (8.999 Å), b = 4.011 Å (4.005 Å), c = 8.469 Å (8.471 Å), β = 108.97° (108.89°), and no atom shifted by more than 0.003 Å within the cell.", "Formation energy: −0.323 eV per atom (−0.325).", "Volume: 16.07 Å³ per atom (16.05).", "Gap: 0.00 eV (0.00).", "Net moment: 0.00 μB per formula unit (0.00).", "Largest site moment: 4.27 μB (4.26).", "Magnetism: antiferromagnetic, with no net moment. Spins are parallel out to 4.09 Å, and opposed in all of the Mn–Mn pairs at 4.78 Å and in none at 4.93 Å. The spins form (001) layers 3.7 to 4.3 Å apart, two up and two down. The moments within atomic spheres, whose radii are about 0.4 of each atom's shortest bond and so grow with it, are Mn ±4.27, Pd1 ±0.07, Au1 ±0.05, Au2 ±0.06 μB.", "This is the lowest state found from 12 collinear starts. On the structure relaxed from parallel spins, rougher runs with fewer k-points give the states these energies in meV per Mn, by the share of Mn–Mn pairs that are opposed: this order (none at 4.03 Å, none at 4.09 Å, all at 4.77 Å and none at 4.93 Å), −30; none at 4.03 Å, none at 4.09 Å, all at 4.77 Å and all at 4.93 Å, −14.9; none at 4.03 Å, none at 4.09 Å, none at 4.77 Å and all at 4.93 Å, −5.6; parallel, 0; all at 4.03 Å, none at 4.09 Å, half at 4.77 Å and half at 4.93 Å, +19.8. With each relaxed and with the full k-points, this state lies 27 meV per Mn below parallel spins. The list leaves out further states, from +7.7 up."], "run_times": {"this_calculation": ["VASP, r²SCAN single point (9 atoms, 50 k-points, spin-polarised, light settings): 5.7 min on 4 vCPUs (Intel Xeon).", "VASP, r²SCAN single point, 18 runs (spin-polarised): from 7.4 min (9 atoms, 240 k-points, light settings) to 66 min (18 atoms, 144 k-points, light settings) on 16 vCPUs (AMD EPYC), summing to 8.3 h.", "The learned potential PET-OMat, finite-difference Hessian to precondition DFT's relaxation, 3 runs: from 10 s to 12 s (both of those: 9 atoms) on 4 vCPUs (AMD EPYC), summing to 32 s.", "VASP, r²SCAN relaxation (9 atoms, 144 k-points, spin-polarised, 2 steps): 12 min on 16 vCPUs (AMD EPYC).", "VASP, r²SCAN relaxation, 2 runs (spin-polarised, 2 steps): 13 min (9 atoms, 320 k-points) and 43 min (18 atoms, 160 k-points) on 32 vCPUs (AMD EPYC).", "VASP, r²SCAN single point with band energies (18 atoms, 160 k-points, bands at 155 k-points, spin-polarised): 1.9 h on 32 vCPUs (AMD EPYC).", "Together these used 227 vCPU-hours."]}}], "notes_on_the_results": {"notes": ["By their coarse meshes of k-points, the list's energies can be several meV off.", "Spins are parallel out to 4.09 Å, and opposed in all of the Mn–Mn pairs at 4.78 Å and in none at 4.92 Å. The spins form (001) layers 3.7 to 4.3 Å apart, two up and two down.", "This is the lowest state found from 12 collinear starts. The list's distances and energies, per Mn, are from rougher runs with fewer k-points, on the structure relaxed from parallel spins. With the two compared states relaxed and with the full k-points, this state lies 31 meV per Mn below parallel spins. The list leaves out further states, from +4.9 up."]}}